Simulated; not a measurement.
{"title": "On α-AlF₃(01-12) at its sixfold site, Si(CH₃)₄ hands one CH₃ to one Al atom, and leaves with one of the surface's halogen atoms", "sort": "barrier of a ligand exchange", "process": "A model of a step in thermal atomic layer etching. Materials and reagents are varied systematically, so this pair needn't be a known or workable etch.", "equation": "F* + Si(CH₃)₄ → CH₃* + SiF(CH₃)₃", "notation": "A star marks what is bound to the surface. Each gas is the one written molecule, though some would condense or form dimers, as those of Al and Ga do strongly.", "surface": "α-AlF₃(01-12) at its sixfold site. The reacting atom is one of the top Al atoms, chosen for its bonds to F. It starts with 6 F as neighbours, of which 1 F is terminal. Only paths that hand the ligand to that atom were searched.", "series": [{"series": "On fluorides and fluorinated surfaces, Si(CH₃)₄ hands one CH₃ to a metal atom, and leaves with one of the surface's halogen atoms", "what_changes": "the surface", "here": "α-AlF₃(01-12) at its sixfold site"}, {"series": "On surfaces of AlF₃, Si(CH₃)₄ hands one CH₃ to a metal atom, and leaves with one of the surface's halogen atoms", "what_changes": "the face or the site", "here": "α-AlF₃(01-12) at its sixfold site"}, {"series": "On α-AlF₃(01-12) at its sixfold site, a reagent hands one CH₃ to one Al atom, and leaves with one of the surface's halogen atoms", "what_changes": "the reagent", "here": "Si(CH₃)₄"}, {"series": "On α-AlF₃(01-12) at its sixfold site, Si(CH₃)₃L hands one L to one Al atom, and leaves with one of the surface's halogen atoms", "what_changes": "the ligand L", "here": "CH₃"}, {"series": "On α-AlF₃(01-12) at its sixfold site, SiL₄ hands one L to one Al atom, and leaves with one of the surface's halogen atoms", "what_changes": "the ligand L", "here": "CH₃"}], "method": {"slab": "The slab was cut from the crystal, at r²SCAN+rVV10's lattice, as a stoichiometric and nonpolar one whose ending the learned potential PET-MAD chose. Both its sides were relaxed in r²SCAN+rVV10 before its lowest atoms were held. For this record DFT relaxed all but the 56 held atoms of the slab's 192 (Al₄₈F₁₄₄), in a periodic cell of 13.87 by 13.87 Å at 88° (1.92 nm²) that is 27.5 Å high.", "dft": "Plane-wave PAW DFT, with a cutoff of 570 eV (around which the plane waves fade out), the Γ point alone, Gaussian smearing of 0.02 eV and a dipole correction. Each gas is one molecule in a box, at the same cutoff. Structures were converged on r²SCAN+rVV10's own forces, to 0.03 eV/Å unless a doubt says otherwise, by our optimiser, in which a learned potential only chooses the next point. Each energy is then a single point with a search for lower electronic states, magnetic ones included. The values in HSE06-D3(BJ), rev-vdW-DF2, RPBE and ωB97M-V are such single points on r²SCAN+rVV10's structures, and not those methods' own minima or saddles. RPBE has no dispersion term, so can put a state that dispersion binds, as it does a large adsorbed molecule, far too high.", "search": "Paths were searched with the potential PET-MAD (PET-MAD-S 1.6, learned from r²SCAN without spin), with D3(BJ) added. From 60 choices of reacting atoms it relaxed 224 poses with the bonds half made, tried to climb from 43 of them to saddles, and drove the bonds from 20 other starts, and found 13 paths, repeats included. The choices were of these sorts: Si goes to a terminal F of the same Al atom; Si goes to a bridging F of the same Al atom; Si goes to a bridging F that isn't bonded to that Al atom; Si goes to a terminal F that isn't bonded to that Al atom. 3 of the lowest paths were then tried in DFT. The record gives one that runs downhill from the gas if there is one, and otherwise the lowest, preferring those without side reactions. Each saddle has a negative curvature in DFT, and was followed down on both sides. A lower path, or another reaction altogether, may exist. Any barrier between the gas and the path's start wasn't searched for in DFT. Where a path's products lie above its saddle, it was ranked mostly by their energy in the potential. The potential also searched for deeper bound states, from about 30 starts in which the ligand had already passed. In r²SCAN+rVV10, none had a rise to the products over 0.1 eV above the path's largest.", "zero_point_terms": "They are harmonic, from the vibrations of 20 atoms at and around the reacting bonds, with all the others held. None is given for a value whose free molecule isn't wholly among those atoms.", "warnings": "The optimiser's points go through the program's interface for dynamics, which can warn of a trajectory's energy whenever the search jumps to an unrelated structure. A real change of electronic state at a given structure shows against its single point, and is then listed as a doubt."}, "known_errors": ["This sort missed our check against the temperatures at which chlorosilanes begin to exchange Cl for F on fluoride powders, which tests only an order. Over 14 cases, the path's highest point over the free reagent in r²SCAN+rVV10 put 16 of 22 like pairs (73%) in the measured order, where the mark was 75% and chance gives 50%. No other reagent or sort of surface was tested. Si(CH₃)₄, which doesn't react, lay above SiCl₄ on 5 of the 5 fluorides that have both values, where the mark was 5 of 6. No single step's measured barrier was found.", "A search with twice the effort and another seed led DFT to a highest saddle or a product over 0.1 eV lower in 8 of 28 repeated cases (by up to 1.19 eV), and to another sort of outcome in 3. On bare oxides alone, it found a lower one in 4 of 7. A finer k-mesh changed 14 cases' energies by 0.003 eV on average (0.4% of their mean size), and by at most 0.01.", "Molecules and crystals passed our check of the changes between like cases, against measured or tabulated enthalpies, which include the vibrations that these energies lack. r²SCAN+rVV10's mean errors, with their shares of the enthalpies' mean size, were 0.17 eV (5%) for 19 sublimations of halides, 0.10 eV (9%) for 13 gaseous dimers and adducts, 0.31 eV (33%) for 9 gas reactions that each exchange two to four F for Cl (half of it from InF₃ alone) and 0.33 eV (35%) for 4 reactions that form gaseous acetylacetonates. In the first two groups its values mostly lie above the enthalpies. On r²SCAN+rVV10's structures the four shares were 4, 8, 50 and 52% in HSE06-D3(BJ); 11, 10, 39 and 46% in rev-vdW-DF2; 43, 42, 41 and 53% in RPBE; 4, 5, 35 and 24% in ωB97M-V.", "Energies are electronic ones, extrapolated to no smearing, with no zero-point, thermal or entropy terms and no spin–orbit coupling. They hold for this slab and coverage, and the slab's size wasn't varied for this case."], "doubts": ["Some of these results are doubtful; see the notes after them."], "reacting_bonds": {"site_and_mechanism": "Si goes to a bridging F of the same Al atom", "bonds_to_form": ["C202–Al18", "Si193–F65"], "bonds_to_break": ["Si193–C202"], "bonds_free_to_break_or_stay": ["F65–Al18", "F65–Al47"]}, "outcome": "One saddle was found on the path. The step's largest rise is from the path's start to the products apart.", "values": [{"quantity": "barrier", "definition": "The energy of the saddle less that of the path's start.", "eV": {"r²SCAN+rVV10": 2.41, "HSE06-D3(BJ)": 2.48, "rev-vdW-DF2": 2.23, "RPBE": 2.48, "ωB97M-V": 2.32}, "agreement": "The slab's 4 methods with dispersion span 0.25 eV, or 10% of r²SCAN+rVV10's value.", "zero_point_term_to_add_eV": {"r²SCAN+rVV10": -0.01}}, {"quantity": "saddle's energy from the gas", "definition": "The energy of the saddle less that of the reactants apart. It's negative where the saddle lies below the gas's level.", "eV": {"r²SCAN+rVV10": 1.47, "HSE06-D3(BJ)": 1.59, "rev-vdW-DF2": 1.49, "RPBE": 2.61, "ωB97M-V": 1.43}, "agreement": "The slab's 4 methods with dispersion agree on the sign, and span 0.16 eV, or 11% of r²SCAN+rVV10's value. RPBE, without dispersion, has the same sign as r²SCAN+rVV10."}, {"quantity": "reverse barrier", "definition": "The energy of the saddle less that of the path's end.", "eV": {"r²SCAN+rVV10": 1.31, "HSE06-D3(BJ)": 1.26, "rev-vdW-DF2": 1.11, "RPBE": 0.9, "ωB97M-V": 1.3}, "agreement": "The slab's 4 methods with dispersion span 0.20 eV, or 15% of r²SCAN+rVV10's value.", "zero_point_term_to_add_eV": {"r²SCAN+rVV10": -0.05}}, {"quantity": "largest rise", "definition": "Each method's own largest rise from one state to a later one, between the reactants and the products, among the states that it calculated. In r²SCAN+rVV10 it's from the path's start to the products apart.", "eV": {"r²SCAN+rVV10": 2.65, "HSE06-D3(BJ)": 2.69, "rev-vdW-DF2": 2.45, "RPBE": 2.61, "ωB97M-V": 2.59}, "agreement": "The slab's 4 methods with dispersion span 0.24 eV, or 9% of r²SCAN+rVV10's value."}, {"quantity": "adsorption energy", "definition": "The energy of the path's start less that of the reactants apart. It's negative where the gas binds, before it reacts. Only places near the reacting sites were searched.", "eV": {"r²SCAN+rVV10": -0.93, "HSE06-D3(BJ)": -0.89, "rev-vdW-DF2": -0.74, "RPBE": 0.12, "ωB97M-V": -0.89}, "agreement": "The slab's 4 methods with dispersion agree on the sign, and span 0.19 eV, or 20% of r²SCAN+rVV10's value. RPBE, without dispersion, has the opposite sign to r²SCAN+rVV10."}, {"quantity": "reaction energy", "definition": "The energy of the products apart less that of the reactants apart. It's negative where the step releases energy. The surface after was relaxed from this path's end, and may not be in its lowest form.", "eV": {"r²SCAN+rVV10": 1.72, "HSE06-D3(BJ)": 1.79, "rev-vdW-DF2": 1.71, "RPBE": 2.09, "ωB97M-V": 1.7}, "agreement": "The slab's 4 methods with dispersion agree on the sign, and span 0.09 eV, or 5% of r²SCAN+rVV10's value. RPBE, without dispersion, has the same sign as r²SCAN+rVV10."}, {"quantity": "reaction energy before anything leaves", "definition": "The energy of the path's end less that of the reactants apart.", "eV": {"r²SCAN+rVV10": 0.16, "HSE06-D3(BJ)": 0.33, "rev-vdW-DF2": 0.38, "RPBE": 1.7, "ωB97M-V": 0.13}, "agreement": "The slab's 4 methods with dispersion agree on the sign, and span 0.25 eV, or 156% of r²SCAN+rVV10's value. RPBE, without dispersion, has the same sign as r²SCAN+rVV10."}, {"quantity": "desorption energy of what leaves", "definition": "The energy of the products apart less that of the path's end. It includes the surface's relaxation afterwards, and no barrier to it was searched for.", "eV": {"r²SCAN+rVV10": 1.56, "HSE06-D3(BJ)": 1.47, "rev-vdW-DF2": 1.33, "RPBE": 0.39, "ωB97M-V": 1.57}, "agreement": "The slab's 4 methods with dispersion agree on the sign, and span 0.24 eV, or 15% of r²SCAN+rVV10's value. RPBE, without dispersion, has the same sign as r²SCAN+rVV10."}, {"quantity": "reaction energy once the surface has settled", "definition": "The same equation's energy, with the surface after in the lowest form that a separate search found for the ligand on that atom. It was relaxed by DFT, at a cutoff of 570 eV throughout, and no path to it was calculated. This record's doubts don't cover that form.", "eV": {"r²SCAN+rVV10": 0.47, "rev-vdW-DF2": 0.42, "RPBE": 0.48, "HSE06-D3(BJ)": 0.44, "ωB97M-V": 0.42}, "agreement": "The slab's 4 methods with dispersion agree on the sign, and span 0.05 eV, or 11% of r²SCAN+rVV10's value. RPBE, without dispersion, has the same sign as r²SCAN+rVV10."}], "notes": ["No rate is given, since the barrier or the vibrations that were calculated don't support one."], "states": {"about": "All of these are r²SCAN+rVV10's, unless a key names another method. An atom's number is its place in the cell, and a bonded neighbour is any atom within about 1.3 times the sum of the covalent radii, which at a saddle can be a mere contact. Energies count from the surface before the step, with any arriving gas far away. An imaginary wavenumber is from DFT's curvature along a direction that the optimiser's model gave, so its size is a lower limit. Stiff vibrations are the harmonic ones above 1300 cm⁻¹, of the atoms around the reacting bonds alone. A slab's gap and edges are those of the whole thin slab at its k-points, surface states and underside included, so they aren't the material's own. Where a molecule has no bound empty level, its LUMO is a state of its box. The dipole is the whole cell's, and is positive where its positive end is on top.", "in_order": [{"state": "the surface before the step", "is": "a minimum", "lengths_Å": {"F65–Al18": 1.83, "F65–Al47": 1.75}, "bonded_neighbours_Å": {"Al18": "F178 1.66, F65 1.83, F117 1.84, F105 1.85, F104 1.86, F61 1.90", "Al47": "F147 1.73, F65 1.75, F170 1.76, F146 1.76, F176 1.76", "F65": "Al47 1.75, Al18 1.83"}, "bader_charges_e": {"Al18": 2.66, "Al47": 2.66, "F65": -0.89}, "gap_eV": {"r²SCAN+rVV10": 6.76, "HSE06-D3(BJ)": 8.19}, "band_edges_from_the_vacuum_eV": {"r²SCAN+rVV10": {"highest_filled": -10.18, "lowest_empty": -3.42}, "HSE06-D3(BJ)": {"highest_filled": -11.36, "lowest_empty": -3.17}}, "dipole_e_Å": 0.0}, {"state": "the arriving gas", "is": "a molecule of SiC₄H₁₂", "lengths_Å": {"Si193–C202": 1.87}, "stiff_vibrations_per_cm": [1455, 1456, 3019, 3097, 3097], "bonded_neighbours_Å": {"Si193": "C202 1.87, C206 1.87, C194 1.87, C198 1.87", "C202": "H205 1.09, H203 1.09, H204 1.09, Si193 1.87"}, "bader_charges_e": {"Si193": 2.94, "C202": -0.72}, "homo_lumo_gap_eV": {"r²SCAN+rVV10": 7.08, "HSE06-D3(BJ)": 7.36}}, {"state": "the path's start", "is": "a minimum", "energy_eV": -0.93, "lengths_Å": {"C202–Al18": 5.61, "Si193–F65": 4.55, "Si193–C202": 1.86, "F65–Al18": 1.79, "F65–Al47": 1.78}, "stiff_vibrations_per_cm": [1451, 1456, 3025, 3103, 3108], "bonded_neighbours_Å": {"Al18": "F178 1.67, F65 1.79, F105 1.84, F117 1.85, F104 1.87, F61 1.89", "Al47": "F65 1.78, F170 1.78, F146 1.80, F176 1.81, F147 1.83, C206 2.27", "F65": "Al47 1.78, Al18 1.79", "Si193": "C202 1.86, C198 1.86, C194 1.86, C206 1.93", "C202": "H205 1.09, H203 1.09, H204 1.09, Si193 1.86"}, "bader_charges_e": {"Al18": 2.66, "Al47": 2.64, "F65": -0.9, "Si193": 2.93, "C202": -0.76, "sum over the atoms from the gas": 0.08}, "gap_eV": {"r²SCAN+rVV10": 5.11, "HSE06-D3(BJ)": 6.01}, "dipole_e_Å": 0.74, "other_bonds_since_the_reactants": "Al47–C206 formed"}, {"state": "the saddle", "is": "a saddle", "energy_eV": 1.47, "lengths_Å": {"C202–Al18": 2.01, "Si193–F65": 2.42, "Si193–C202": 2.68, "F65–Al18": 4.17, "F65–Al47": 1.69}, "angles_deg": {"Si193–C202–Al18": 168, "F65–Al18–C202": 34, "C202–Si193–F65": 65, "Al18–F65–Si193": 86, "Al47–F65–Si193": 146}, "imaginary_wavenumber_per_cm": 97, "stiff_vibrations_per_cm": [1440, 1469, 2982, 3111, 3153], "bonded_neighbours_Å": {"Al18": "F105 1.80, F117 1.84, F104 1.93, F178 1.96, F61 1.97, C202 2.01", "Al47": "F65 1.69, F146 1.72, F147 1.78, F170 1.79, F176 1.79", "F65": "Al47 1.69", "Si193": "C194 1.83, C206 1.83, C198 1.85", "C202": "H205 1.09, H204 1.09, H203 1.10, Al18 2.01"}, "bader_charges_e": {"Al18": 2.59, "Al47": 2.65, "F65": -0.87, "Si193": 2.83, "C202": -0.69}, "gap_eV": {"r²SCAN+rVV10": 5.25, "HSE06-D3(BJ)": 6.05}, "dipole_e_Å": 1.59, "other_bonds_since_the_reactants": "Al17–F178 formed"}, {"state": "the path's end", "is": "a minimum", "energy_eV": 0.16, "lengths_Å": {"C202–Al18": 1.99, "Si193–F65": 1.73, "Si193–C202": 3.89, "F65–Al18": 4.83, "F65–Al47": 1.83}, "stiff_vibrations_per_cm": [1427, 1499, 2968, 3151, 3211], "bonded_neighbours_Å": {"Al18": "F105 1.81, F117 1.84, F178 1.89, F104 1.92, F61 1.96, C202 1.99", "Al47": "F146 1.75, F170 1.76, F176 1.78, F147 1.82, F65 1.83, H205 1.92, C202 2.50", "F65": "Si193 1.73, Al47 1.83", "Si193": "F65 1.73, C194 1.84, C206 1.84, C198 1.85", "C202": "H203 1.08, H204 1.08, H205 1.10, Al18 1.99, Al47 2.50"}, "bader_charges_e": {"Al18": 2.6, "Al47": 2.64, "F65": -0.92, "Si193": 3.02, "C202": -0.64}, "gap_eV": {"r²SCAN+rVV10": 5.89, "HSE06-D3(BJ)": 6.81}, "dipole_e_Å": 1.37, "other_bonds_since_the_reactants": "Al17–F178, Al47–C202 and Al47–H205 formed"}, {"state": "the surface after the step", "is": "a minimum", "lengths_Å": {"C202–Al18": 2.58}, "stiff_vibrations_per_cm": [1430, 1479, 3018, 3163, 3211], "bonded_neighbours_Å": {"Al18": "F105 1.78, F117 1.81, F178 1.81, F104 1.82, F61 1.87, H205 1.94", "Al47": "F146 1.75, F147 1.79, F170 1.79, F176 1.82, C202 1.99", "C202": "H204 1.08, H203 1.09, H205 1.10, Al47 1.99"}, "bader_charges_e": {"Al18": 2.63, "Al47": 2.59, "C202": -0.67}, "gap_eV": {"r²SCAN+rVV10": 5.9, "HSE06-D3(BJ)": 6.78}, "band_edges_from_the_vacuum_eV": {"r²SCAN+rVV10": {"highest_filled": -9.03, "lowest_empty": -3.12}, "HSE06-D3(BJ)": {"highest_filled": -9.68, "lowest_empty": -2.9}}, "dipole_e_Å": 0.41, "other_bonds_since_the_reactants": "Al17–F178, Al18–H205 and Al47–C202 formed"}, {"state": "the leaving gas", "is": "a molecule of SiC₃H₉F", "lengths_Å": {"Si193–F65": 1.61}, "bonded_neighbours_Å": {"F65": "Si193 1.61", "Si193": "F65 1.61, C194 1.86, C206 1.86, C198 1.86"}, "bader_charges_e": {"F65": -0.88, "Si193": 3.06}, "homo_lumo_gap_eV": {"r²SCAN+rVV10": 7.31, "HSE06-D3(BJ)": 7.63}}]}, "structures": {"about": "Positions in Å of the reacting groups and the atoms that hold them, with the vacuum along +z. The minima and saddles are r²SCAN+rVV10's. The slab is periodic in its plane, so two bonded atoms may be printed a cell apart.", "the path's start": "Al18 10.82 0.40 14.91; Al47 14.30 0.37 14.74; F61 11.01 0.01 13.08; F65 12.57 0.04 15.01; F104 11.20 2.16 14.43; F105 9.05 0.65 14.48; F117 10.49 -1.42 15.14; F146 16.04 0.64 14.40; F147 13.93 0.65 12.98; F170 14.07 2.11 15.01; F176 14.56 -1.39 14.40; F178 10.60 0.81 16.51; Si193 15.11 -0.34 18.77; C194 16.42 -1.65 18.57; H195 17.28 -1.24 18.03; H196 16.77 -2.00 19.54; H197 16.03 -2.51 18.03; C198 15.77 1.18 19.61; H199 16.06 0.97 20.64; H200 16.64 1.56 19.08; H201 15.02 1.98 19.64; C202 13.58 -1.01 19.59; H203 12.78 -0.27 19.63; H204 13.80 -1.32 20.62; H205 13.21 -1.89 19.05; C206 14.58 0.19 16.99; H207 15.52 0.63 16.66; H208 14.31 -0.81 16.64; H209 13.75 0.88 17.11", "the saddle": "Al18 10.40 0.43 14.91; Al47 14.52 0.40 14.67; F61 11.15 0.03 13.14; F65 14.31 0.07 16.32; F104 11.06 2.21 14.58; F105 9.07 0.94 13.81; F117 10.33 -1.41 15.00; F146 16.18 0.69 14.36; F147 13.90 0.64 13.02; F170 14.06 2.10 14.97; F176 14.48 -1.35 14.31; F178 8.72 0.33 15.93; Si193 13.43 0.87 18.42; C194 13.36 -0.86 19.03; H195 13.93 -0.90 19.96; H196 12.33 -1.18 19.24; H197 13.81 -1.55 18.31; C198 12.19 2.05 19.15; H199 11.20 1.63 19.30; H200 12.60 2.36 20.12; H201 12.11 2.95 18.54; C202 11.59 0.42 16.53; H203 12.26 1.29 16.49; H204 10.87 0.51 17.34; H205 12.12 -0.52 16.61; C206 15.05 1.71 18.34; H207 15.26 2.04 19.37; H208 15.87 1.08 17.99; H209 15.00 2.61 17.73", "the path's end": "Al18 10.40 0.37 14.84; Al47 14.48 0.40 14.76; F61 11.11 -0.03 13.06; F65 14.93 0.07 16.51; F104 10.98 2.20 14.64; F105 9.06 0.90 13.75; F117 10.24 -1.46 14.97; F146 16.17 0.65 14.36; F147 13.94 0.66 13.05; F170 14.19 2.10 15.10; F176 14.50 -1.35 14.43; F178 8.85 0.38 15.91; Si193 15.16 0.08 18.23; C194 16.41 -1.24 18.50; H195 16.55 -1.40 19.57; H196 16.05 -2.18 18.07; H197 17.37 -0.98 18.06; C198 13.50 -0.38 18.90; H199 13.16 -1.34 18.51; H200 13.59 -0.47 19.99; H201 12.74 0.38 18.71; C202 12.18 0.18 15.72; H203 12.50 1.06 16.27; H204 12.39 -0.75 16.24; H205 12.58 0.14 14.69; C206 15.63 1.82 18.61; H207 15.55 1.99 19.68; H208 16.65 2.03 18.29; H209 14.95 2.53 18.12"}, "notes_on_the_results": {"doubts": ["DFT also followed a path whose top lies 1.29 eV lower. It was passed over for a side reaction or for its product, so there may be an easier way.", "DFT also converged a saddle 0.40 eV lower, on a proposed path that it didn't follow. That may belong to only a part of the step or lead to a poorer product, or the barrier may be that much lower.", "This path leaves the surface 1.25 eV above its lowest form, so its reaction energy, and any rise to its products, overstate what the exchange has to cost."]}, "run_times": ["search for a molecule's low forms with the learned potential OrbMol-v2, 2 runs (14 to 17 atoms): 22 to 34 s each on 8 vCPUs (AMD EPYC).", "search for the step's paths with the learned potential PET-MAD and D3(BJ) (209 atoms): 14,150 s on 16 vCPUs (AMD EPYC).", "r²SCAN+rVV10 relaxation, with the learned potential PET-MAD choosing the steps, 9 runs (192 to 209 atoms): 77 to 236 s each on 16 vCPUs (AMD EPYC).", "r²SCAN+rVV10 single point, with a search for lower electronic states, 12 runs (192 to 209 atoms): 75 to 269 s each on 16 vCPUs (AMD EPYC, Intel Xeon).", "r²SCAN+rVV10 relaxation of a molecule in the DFT code, with the learned potential PET-MAD choosing the steps, 3 runs (14 to 17 atoms): 24 to 102 s each on 8 vCPUs (AMD EPYC, Intel Xeon).", "r²SCAN+rVV10 single point of a molecule in the DFT code, with a search for lower electronic states, 5 runs (14 to 17 atoms): 28 to 118 s each on 8 vCPUs (AMD EPYC, Intel Xeon).", "r²SCAN+rVV10 search for saddles and their ends in the DFT code, with the learned potential PET-MAD choosing the steps (209 atoms): 9,388 s on 16 vCPUs (AMD EPYC).", "rev-vdW-DF2 single point of a molecule in the DFT code, with a search for lower electronic states, 4 runs (14 to 17 atoms): 20 to 71 s each on 8 vCPUs (AMD EPYC, Intel Xeon).", "RPBE single point of a molecule in the DFT code, with a search for lower electronic states, 4 runs (14 to 17 atoms): 11 to 24 s each on 8 vCPUs (AMD EPYC).", "HSE06-D3(BJ) single point of a molecule in the DFT code, with a search for lower electronic states, 3 runs (14 to 17 atoms): 30 to 132 s each on 8 vCPUs (AMD EPYC, Intel Xeon).", "ωB97M-V single point of a molecule in the DFT code, with a search for lower electronic states, 2 runs (14 to 17 atoms): 81 to 281 s each on 8 vCPUs (AMD EPYC, Intel Xeon).", "rev-vdW-DF2 single point, with a search for lower electronic states, 3 runs (192 to 195 atoms): 48 to 131 s each on 16 vCPUs (AMD EPYC).", "RPBE single point, with a search for lower electronic states, 3 runs (192 to 195 atoms): 39 to 90 s each on 16 vCPUs (AMD EPYC).", "HSE06-D3(BJ) single point, with a search for lower electronic states, 2 runs (192 to 195 atoms): 19 to 21 s each on one H100.", "ωB97M-V single point, with a search for lower electronic states, 2 runs (192 atoms): 36 to 45 s each on one H200.", "rev-vdW-DF2 single points on 4 structures in the DFT code, with a search for lower electronic states (209 atoms): 357 s on 16 vCPUs (AMD EPYC).", "RPBE single points on 4 structures in the DFT code, with a search for lower electronic states (209 atoms): 271 s on 16 vCPUs (AMD EPYC).", "HSE06-D3(BJ) single points on 4 structures in the DFT code, with a search for lower electronic states (209 atoms): 3,255 s on 16 vCPUs (Intel Xeon).", "a run of the DFT code that needed more memory (195 atoms): 757 s on 16 vCPUs (Intel Xeon).", "ωB97M-V single points on 4 structures in the DFT code, with a search for lower electronic states (209 atoms): 4,457 s on 32 vCPUs (Intel Xeon).", "r²SCAN+rVV10 force constants by finite differences in the DFT code, 5 runs (192 to 209 atoms): 877 to 5,289 s each on 16 vCPUs (AMD EPYC, Intel Xeon).", "r²SCAN+rVV10 force constants by finite differences in the DFT code, 2 runs (14 to 17 atoms): 197 to 513 s each on 8 vCPUs (AMD EPYC, Intel Xeon).", "search for bound states with the learned potential PET-MAD and D3(BJ) (209 atoms): 605 s on 16 vCPUs (Intel Xeon).", "HSE06-D3(BJ) single point, with a search for lower electronic states (192 atoms): 16 s on one H200.", "search for low forms with the learned potential PET-MAD and D3(BJ) (195 atoms): 3,976 s on 16 vCPUs (AMD EPYC).", "ωB97M-V single point, with a search for lower electronic states (195 atoms): 47 s on one H100.", "r²SCAN+rVV10 relaxation of a molecule in the DFT code, with the learned potential OrbMol-v2 choosing the steps, 2 runs (14 to 17 atoms): 19 to 21 s each on 16 vCPUs (AMD EPYC).", "HSE06-D3(BJ) single point of a molecule in the DFT code, with a search for lower electronic states (17 atoms): 10 s on one H200.", "ωB97M-V single point of a molecule in the DFT code, with a search for lower electronic states, 2 runs (14 to 17 atoms): 18 s each on one H200.", "a run of the DFT code that needed more memory (14 atoms): 55 s on 8 vCPUs (AMD EPYC)."]}